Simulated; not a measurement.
{"formula": "La5Te5S2", "space_group": "C2/m", "property": "plasma frequency and Fermi velocity", "method": {"name": "r²SCAN+rVV10", "program": "The DFT code and BoltzTraP2 26.3.1", "known_error": "In our tests on 28 metals, its plasma frequencies missed the measured ones by 13% in the median and were mostly too high, most of all in the magnets Fe and FeSn, at 1.7 and 2.6 times the measured."}, "notes": ["BoltzTraP2 interpolated the bands from 414 irreducible k-points. The sums over the Fermi surface are at 300 K, without spin–orbit coupling. The plasma frequency is Drude's, unscreened. All electrons are taken to have one mean free path λ, which isn't calculated. Correlations that make electrons heavier are left out."], "structure": {"cell": {"a": 14.693, "b": 4.399, "c": 12.879, "beta": 106.78}, "sites": [["La", "2a", 0, 0, 0], ["La", "4i", 0.1066, 0, 0.4009], ["La", "4i", 0.3248, 0, 0.2005], ["Te", "2d", 0, 0.5, 0.5], ["Te", "4i", 0.2513, 0, 0.6469], ["Te", "4i", 0.3351, 0, 0.945], ["S", "4i", 0.0426, 0, 0.7941]], "relaxed_in": "r²SCAN+rVV10", "starting_structure": "a calculated one from the Alexandria database"}, "values": {"plasma_frequency_eV": 1.64, "rms_fermi_velocity_1e5_m_per_s": 4.37, "resistivity_times_mean_free_path_1e-16_ohm_m2": 81.6, "lowest_plasma_frequency_eV": 0.94, "highest_plasma_frequency_eV": 2.32, "resistivity_times_mean_free_path_along_best_axis_1e-16_ohm_m2": 41.8, "resistivity_times_mean_free_path_along_worst_axis_1e-16_ohm_m2": 219}, "ground_state": {"method": "r²SCAN+rVV10", "program": "dft", "energy_above_hull_meV_per_atom": 41, "magnetic_order": "none"}, "notes_on_the_results": {"notes": ["The plasma frequency is 2.32 eV along b, 1.34 at 17° from a and 0.94 at 17° from the normal to the ab plane, with a root mean square of 1.64. On their own k-mesh, these sums have 0.18 states per eV and atom at the Fermi level.", "The resistivity times λ is 41.8 × 10⁻¹⁶ Ω m² along b, 121 at 17° from a and 219 at 17° from the normal to the ab plane, with a harmonic mean of 81.6."]}, "run_times": {"this_property": ["r²SCAN+rVV10 single point with band energies, 5 runs (12 atoms, 120 k-points): from 15 s (bands at 64 k-points) to 45 s (bands at 414 k-points) on 16 vCPUs (AMD EPYC), summing to 2.7 min.", "BoltzTraP2, band interpolation and Boltzmann transport, 3 runs (12 atoms, 3 bands): from 2 s (64 irreducible k-points) to 3 s (157 irreducible k-points) on 4 vCPUs (Intel Xeon), summing to 7 s.", "Together these used 44 vCPU-minutes."]}}